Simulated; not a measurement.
{"material": "AlN with B on 6.25% of the cation sites, stress-free", "series": ["AlN with n B on cation sites, in a cell of 48 formula units, stress-free: the number n changes"], "method": "Plane-wave PAW DFT in our DFT code, with static nuclei, in a neutral periodic cell of 48 formula units, Al45B3N48. Structures were searched with the learned potential PET-MAD, which also proposed the steps, and relaxed on r²SCAN+rVV10's forces at the k-point (¼, ¼, ¼). Values in r²SCAN, PBEsol and LDA are each relaxed again in that functional, on its own lattice, and HSE06's are single points on the r²SCAN+rVV10 structures. Energies, gaps and charges are taken on four k-points that include Γ, after a search for lower electronic states, which also tries spin in the main method, and in the others if the gap is narrow. A gap is between the last filled and the first empty level there, a defect's included. The smooth cutoff is centred at 570 eV, or 510 eV in HSE06. The cell's size and c/a are free, and it keeps its hexagonal shape. The cations are in one fixed quasi-random arrangement. Coordinations are Hoppe's effective ones, with their weighted bond lengths. The dopants' and vacancies' sites aren't searched again in the reversed state, so it can differ in energy. Uniform reversal is a climbing elastic band on which the columns of atoms along c are held in step. The atoms are otherwise free. A barrier is its top over the starting state. That top wasn't tested for a second unstable direction, so a lower way may lie beside it. The polarisation is half the charge that a reversal moves along c, by Berry phases. Those phases, and the images' and the reversed state's energies, are at (¼, ¼, ¼). The steepest slope is the field along c at which the band's own path would run downhill throughout. Nothing is relaxed in a field, so it only estimates the intrinsic coercive field. Real films switch by nuclei and moving walls, at lower fields. The free path holds no atoms, and its barrier depends on the cell's size. It was searched with PET-MAD, on which its way between the saddles rests. The other methods have only the saddle that is highest in the main one.", "known_errors": ["The checks against measurements give mean differences, for r²SCAN+rVV10 unless another method is named. Our marks were set beforehand. A value's is in brackets, and changes between compositions or stresses have to be within 50% of their size, with 80% going the right way.", "The polarisation, against the remanent one of AlScN, AlBN, AlYN, AlGdN, GaScN and ZnMgO films: 7% off on 15 values (mark 10%); the changes are 37% off; 6 of 6 go the right way. This met our marks.", "The steepest slope of a uniform reversal's energy against its polarisation, in stress-free cells, against alloy films' coercive fields: 4.0 times as large on 9 values (mark 50%). This missed our marks. In clamped AlScN it's 6 times. Films switch by nuclei and moving walls.", "That slope's relative changes, against those of coercive fields: the changes are 39% off; 12 of 14 go the right way. This met our marks.", "Barriers have no measured values. Other dopants weren't checked, nor the effects of vacancies.", "VASP's r²SCAN+rVV10 differs by 1% on 6 barriers (of 228 meV per formula unit on average).", "In undoped crystals, on 24 barriers (of 409 meV per formula unit on average), the differences from the RPA are 3% for r²SCAN+rVV10, 4% for r²SCAN, 8% for PBEsol, 4% for LDA and 2% for HSE06.", "The free path is searched twice, the second time harder, and the lower sound one is kept. ", "Our DFT code warns that the Berry phases' mesh is coarse, but 2×2×4 k-points changed 7 polarisations by 0.2% at most.", "Another quasi-random arrangement of the dopants changed 12 uniform barriers by 4% on average, and 19 meV per formula unit at most."], "starting_state": {"r²SCAN+rVV10": {"a_A": 3.071, "c_A": 4.924, "c_over_a": 1.603, "mean_u": 0.3813, "least_and_most_buckling_of_a_column_A": [0.53, 0.71], "volume_per_cation_site_A3": 20.12, "by_element": {"Al": {"coordination": 4.0, "bond_A": 1.884, "bader_charge_e": 2.5}, "B": {"coordination": 4.0, "bond_A": 1.664, "bader_charge_e": 2.19}, "N": {"coordination": 3.9, "bond_A": 1.86, "bader_charge_e": -2.48}}}, "gap_eV": {"r²SCAN+rVV10": 4.93, "HSE06": 5.68}}, "uniform_reversal": {"by the layered hexagonal structure": {"motion": "Each buckled layer flattens, and buckles the other way.", "barrier_meV_per_formula_unit": {"r²SCAN+rVV10": 264.8, "r²SCAN": 272.6, "PBEsol": 235.6, "LDA": 236.4, "HSE06": 264.5}, "polarisation_uC_per_cm2": {"r²SCAN+rVV10": 138.2, "r²SCAN": 137.9, "PBEsol": 137.1, "LDA": 139.3}, "steepest_slope_as_a_field_there_and_back_MV_per_cm": {"r²SCAN+rVV10": [33.5, 33.6], "r²SCAN": [34.2, 34.2], "PBEsol": [30.0, 30.0], "LDA": [30.8, 30.8]}, "reversed_state's_energy_meV_per_formula_unit": {"r²SCAN+rVV10": 0.0, "r²SCAN": 0.0, "PBEsol": 0.0, "LDA": 0.0}, "r²SCAN+rVV10": {"anions'_mean_travel_against_the_cations_A": 1.169, "effective_charge_of_an_anion_over_that_travel_e": -2.97, "images": {"charge_switched_uC_per_cm2": [0.0, 8.3, 19.5, 36.1, 60.7, 94.7, 138.4, 181.9, 215.7, 240.4, 256.9, 268.1, 276.4], "energy_meV_per_formula_unit": [0.0, 19.1, 65.0, 131.4, 203.3, 252.0, 265.1, 252.1, 203.2, 131.1, 65.0, 19.1, 0.0], "largest_force_left_eV_per_A": 0.08}}, "top": {"r²SCAN+rVV10": {"a_A": 3.224, "c_A": 4.244, "c_over_a": 1.316, "mean_u": 0.5001, "least_and_most_buckling_of_a_column_A": [0.0, 0.0], "volume_per_cation_site_A3": 19.1, "by_element": {"Al": {"coordination": 4.4, "bond_A": 1.926, "bader_charge_e": 2.52}, "B": {"coordination": 3.0, "bond_A": 1.567, "bader_charge_e": 2.25}, "N": {"coordination": 3.9, "bond_A": 1.868, "bader_charge_e": -2.51}}}, "gap_eV": {"r²SCAN+rVV10": 3.69, "HSE06": 4.42}}}}, "lowest_free_path_found": {"search": "PET-MAD relaxed 10 paths, towards 1 reversed state. The one that was kept, by its r²SCAN+rVV10 top, began as the route by the layered hexagonal structure, taken by single columns. It has 22 high summits in PET-MAD, of which r²SCAN+rVV10 refined 1.", "barrier_meV_per_formula_unit": {"r²SCAN+rVV10": 85.6, "r²SCAN": 81.8, "PBEsol": 83.7, "LDA": 87.2, "HSE06": 82.4}, "r²SCAN+rVV10": {"barrier_eV_per_cell": 4.11, "barrier_over_the_lowest_uniform_one": 0.32, "columns_at_the_top": {"under a fifth of the way": 7, "on their way": 1, "over four fifths of the way": 16}}, "top": {"r²SCAN+rVV10": {"a_A": 3.082, "c_A": 4.992, "c_over_a": 1.62, "mean_u": 0.5424, "least_and_most_buckling_of_a_column_A": [-0.73, 0.74], "volume_per_cation_site_A3": 20.53, "by_element": {"Al": {"coordination": 3.9, "bond_A": 1.88, "bader_charge_e": 2.5}, "B": {"coordination": 4.0, "bond_A": 1.654, "bader_charge_e": 2.21}, "N": {"coordination": 3.8, "bond_A": 1.854, "bader_charge_e": -2.48}}}, "gap_eV": {"r²SCAN+rVV10": 4.46, "HSE06": 5.19}}}, "changes": {"from": "AlN, stress-free", "the barrier to uniform reversal by the layered hexagonal structure, in meV per formula unit": {"r²SCAN+rVV10": 38.6, "r²SCAN": 37.8, "PBEsol": 41.1, "LDA": 42.3, "HSE06": 40.9, "methods_agree_on_the_sign": "yes"}, "the barrier on the lowest free path found, in meV per formula unit": {"r²SCAN+rVV10": -9.4, "r²SCAN": -9.6, "PBEsol": -8.8, "LDA": -8.8, "HSE06": -9.6, "methods_agree_on_the_sign": "yes"}, "the polarisation that reverses by the layered hexagonal structure, in μC/cm²": {"r²SCAN+rVV10": 3.2, "r²SCAN": 3.2, "PBEsol": 3.3, "LDA": 3.3, "methods_agree_on_the_sign": "yes"}}, "r²SCAN+rVV10_structure_at_the_top_by_the_layered_hexagonal_structure": {"cell_A": [[9.673, 0.0, 0.0], [0.0, 11.17, 0.0], [0.0, 0.0, 8.487]], "fractional_positions": {"Al": "0.9986 0.9973 0.9711; 0.1664 0.2491 0.9699; 0.9972 0.1659 0.2224; 0.1660 0.4147 0.2224; 0.0050 0.9992 0.4692; 0.1694 0.2418 0.4709; 0.9989 0.1653 0.7182; 0.1734 0.4135 0.7182; 0.0002 0.5006 0.9679; 0.1683 0.7489 0.9721; 0.9957 0.6664 0.2224; 0.1715 0.9182 0.2159; 0.0017 0.5007 0.4726; 0.1743 0.7542 0.4683; 0.0024 0.6687 0.7181; 0.1735 0.9185 0.7240; 0.3352 0.0000 0.9703; 0.4997 0.2553 0.9778; 0.3348 0.1605 0.2155; 0.5010 0.4216 0.2213; 0.4970 0.2488 0.4626; 0.3364 0.1687 0.7258; 0.3376 0.4970 0.9761; 0.5051 0.7478 0.9650; 0.3406 0.6652 0.2215; 0.5015 0.9138 0.2154; 0.3380 0.4965 0.4645; 0.4998 0.7530 0.4761; 0.3389 0.6612 0.7190; 0.4958 0.9198 0.7249; 0.6671 0.0008 0.9695; 0.8322 0.2524 0.9705; 0.6658 0.1673 0.2220; 0.8295 0.4266 0.2216; 0.6593 0.0026 0.4712; 0.8320 0.2533 0.4702; 0.6631 0.1742 0.7186; 0.8253 0.4172 0.7190; 0.6615 0.5027 0.9694; 0.8290 0.7473 0.9639; 0.8272 0.9110 0.2246; 0.6589 0.5033 0.4714; 0.8282 0.7467 0.4768; 0.6603 0.6636 0.7194; 0.8320 0.9166 0.7160", "B": "0.3350 0.9996 0.4702; 0.4999 0.4147 0.7191; 0.6682 0.6674 0.2215", "N": "0.9988 0.9951 0.2252; 0.1680 0.2470 0.2238; 0.9972 0.1665 0.4680; 0.1700 0.4130 0.4751; 0.0013 0.9978 0.7152; 0.1669 0.2467 0.7172; 0.9985 0.1653 0.9727; 0.1674 0.4163 0.9656; 0.0013 0.4992 0.2223; 0.1698 0.7510 0.2236; 0.0019 0.6710 0.4656; 0.1936 0.9295 0.4715; 0.0004 0.5006 0.7184; 0.1714 0.7483 0.7169; 0.9997 0.6678 0.9750; 0.1639 0.9146 0.9685; 0.3361 0.9968 0.1985; 0.4987 0.2469 0.2230; 0.3358 0.1411 0.4720; 0.5009 0.4142 0.4450; 0.3359 0.0041 0.7421; 0.4967 0.2747 0.7175; 0.3351 0.1713 0.9695; 0.5029 0.4177 0.9959; 0.3282 0.5007 0.2200; 0.5262 0.7389 0.2235; 0.3366 0.6638 0.4696; 0.4751 0.9276 0.4671; 0.3593 0.4865 0.7206; 0.4955 0.7550 0.7178; 0.3363 0.6652 0.9710; 0.5052 0.9130 0.9733; 0.6658 0.0011 0.2246; 0.8302 0.2558 0.2201; 0.6654 0.1693 0.4740; 0.8294 0.4216 0.4720; 0.6637 0.0030 0.7162; 0.8342 0.2512 0.7206; 0.6645 0.1682 0.9667; 0.8300 0.4205 0.9689; 0.6690 0.5295 0.2217; 0.8078 0.7375 0.2207; 0.6634 0.6669 0.4958; 0.8307 0.9149 0.4687; 0.6387 0.4830 0.7192; 0.8358 0.7497 0.7201; 0.6663 0.6643 0.9450; 0.8318 0.9151 0.9721"}}, "run_times": ["one route's r²SCAN+rVV10 relaxations and elastic bands in our DFT code, with starts and steps from PET-MAD (96 atoms): 661 s on 4 vCPUs (AMD EPYC).", "a search for paths with PET-MAD, and its r²SCAN+rVV10 saddles in our DFT code (96 atoms): 3,167 s on 8 vCPUs (AMD EPYC).", "a search for paths with PET-MAD, and its r²SCAN+rVV10 saddles in our DFT code (96 atoms): 3,712 s on 16 vCPUs (AMD EPYC).", "r²SCAN+rVV10 single points in our DFT code, with a search for lower electronic states and Bader charges (96 atoms): 220 s on 16 vCPUs (AMD EPYC).", "the phases, bands and saddle relaxed again in r²SCAN, in our DFT code, with steps from PET-MAD (96 atoms): 233 s on 8 vCPUs (AMD EPYC).", "r²SCAN single points in our DFT code, with a search for lower electronic states (96 atoms): 57 s on 16 vCPUs (AMD EPYC).", "the phases, bands and saddle relaxed again in PBEsol, in our DFT code, with steps from PET-MAD (96 atoms): 384 s on 8 vCPUs (AMD EPYC).", "PBEsol single points in our DFT code, with a search for lower electronic states (96 atoms): 32 s on 16 vCPUs (AMD EPYC).", "the phases, bands and saddle relaxed again in LDA, in our DFT code, with steps from PET-MAD (96 atoms): 245 s on 8 vCPUs (AMD EPYC).", "LDA single points in our DFT code, with a search for lower electronic states (96 atoms): 27 s on 16 vCPUs (AMD EPYC).", "HSE06 single points in our DFT code, with a search for lower electronic states (96 atoms): 37 s on one H200.", "r²SCAN+rVV10 single points in our DFT code, with a search for lower electronic states and Berry phases (96 atoms): 84 s on 8 vCPUs (AMD EPYC).", "r²SCAN single points in our DFT code, with a search for lower electronic states and Berry phases (96 atoms): 71 s on 16 vCPUs (AMD EPYC).", "PBEsol single points in our DFT code, with a search for lower electronic states and Berry phases (96 atoms): 48 s on 16 vCPUs (AMD EPYC).", "LDA single points in our DFT code, with a search for lower electronic states and Berry phases (96 atoms): 54 s on 16 vCPUs (AMD EPYC)."]}